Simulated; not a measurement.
{"formula": "YCo2Ge2", "space_group": "I4/mmm", "property": "altermagnetism and spin splitting", "method": {"name": "r²SCAN", "program": "dft", "known_error": "Its classing of a given order agreed with a second analysis for all 137 antiferromagnets in our tests, so it is as sure as the calculated order and structure."}, "notes": ["In the calculated order, spins are opposed in half of the Co–Co pairs at 2.83 Å and in all at 4.00 Å. The real crystal's pattern can be another.", "The remaining notes are on the crystal's structure and ground state.", "r²SCAN can give a metal moments that are too large, or that the real one lacks, and can choose the wrong order."], "caution": "The crystal's structure or ground state is in some doubt; see the notes after the results.", "values": {"is_altermagnet": false, "largest_spin_moment_within_a_sphere_μB": 0.92}, "structure": {"cell": {"a": 4.003, "c": 9.854}, "sites": [["Y", "2a", 0, 0, 0], ["Co", "4d", 0, 0.5, 0.25], ["Ge", "4e", 0, 0, 0.3693]], "relaxed_in": "r²SCAN", "starting_structure": "a calculated one from the Materials Project"}, "ground_state": {"method": "r²SCAN", "program": "dft", "energy_above_hull_meV_per_atom": 0, "magnetic_order": "antiferromagnetic"}, "notes_on_the_results": {"notes": ["It isn't an altermagnet, since a translation takes one spin's atoms to the other's, which makes the two spins' bands the same at every k-point. None of the orders that were searched is one.", "The remaining notes are on the crystal's structure and ground state.", "In its magnetic order, a distortion strains the crystal by up to 1.1%, which is averaged out in the structure that is given."]}}